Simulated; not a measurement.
{"formula": "La3Si4", "space_group": "Cmcm", "property": "orbital make-up of the electronic states", "method": {"name": "r²SCAN, with Löwdin's projections of the states", "program": "our DFT code", "known_error": "In our tests on 61 crystals, our DFT code and VASP agreed within 0.05 eV on a centre and 1 point on a share nine times in ten, but another choice of orbitals often changes a share by 10 to 60% of itself, and typically moves a centre by 0.1 eV, or by 0.3 for an early metal's d and 0.7 for a metal's p."}, "notes": ["Our DFT code projects the states on free atoms' orbitals, made orthogonal by Löwdin's method, and our own script averages over energy, so counts and shares are approximate.", "A shell's centre is the mean energy of the middle 80% of its filled states, over all its element's atoms, and its marks are the means around their 10% and 90% points. Its count includes its share of the bonds, so a formally empty shell has one too.", "Energies are from the Fermi level, and states are counted down to −12 eV, or −17 for La 5d and Si 3p. A shell may have gaps between its marks, so its centre is a mean and needn't be a level. Weight in a distant band can pull a mark far out, and the centre too.", "Densities of states are of both spins, and are converged to about 5%, except beside narrow peaks and in dips. Those at the Fermi level are averaged over about 0.1 eV, so beside a steep edge they take in its tail.", "The rest of the states lies in shells that aren't named, such as most elements' outer s, or in no orbital, as between the atoms. Most metals' empty p shells aren't projected on, so their neighbours' counts and shares take in part of that weight.", "The d shell of La is wide enough to take in part of the neighbours' states, so its weight in the filled states and at the Fermi level can be too high.", "The f shell of La is empty in the free atom, so its count is mixed in from other states, and its weight in the filled states and at the Fermi level depends much on the projection."], "caution": "The crystal's structure or ground state is in some doubt; see the notes after the results.", "structure": {"cell": {"a": 4.304, "b": 11.092, "c": 14.184}, "sites": [["La", "4c", 0, 0.0111, 0.25], ["La", "8f", 0, 0.3108, 0.097], ["Si", "4a", 0, 0, 0], ["Si", "4c", 0, 0.7234, 0.25], ["Si", "8f", 0, 0.4025, 0.6084]], "relaxed_in": "r²SCAN", "starting_structure": "a guess, made by putting other elements into another crystal's structure, and relaxing or resizing it with learned potentials"}, "values": {"filled_shells": {"La 5d": {"electrons_per_atom": 2.2, "centre_eV": -2.13, "lower_mark_eV": -7.3, "upper_mark_eV": -0.3}, "La 4f": {"electrons_per_atom": 0.2, "centre_eV": -1.58, "lower_mark_eV": -5.1, "upper_mark_eV": -0.3}, "Si 3p": {"electrons_per_atom": 2.8, "centre_eV": -2.5, "lower_mark_eV": -6.6, "upper_mark_eV": -0.8}}, "states_at_the_fermi_level_per_eV_per_atom": 0.43, "mean_states_per_eV_per_atom_in_ranges_from_the_fermi_level": {"−1.5 to 0 eV": 0.68, "−0.3 to 0 eV": 0.57, "0 to 0.3 eV": 0.36, "0 to 1.5 eV": 0.55}, "shares_at_the_fermi_level_percent": {"La 5d": 59, "Si 3p": 24, "La 4f": 5, "the rest": 12}, "states_at_the_fermi_level_per_eV_per_atom_of_its_element": {"La 5d": 0.59, "La 4f": 0.049, "Si 3p": 0.18}}, "ground_state": {"method": "r²SCAN", "program": "our DFT code", "energy_above_hull_meV_per_atom": 99, "magnetic_order": "none"}, "notes_on_the_results": {"notes": ["Within 1.5 eV of the Fermi level the density of states, per eV and atom and averaged over about 0.1 eV, is highest (1.09) at −1.45 eV. It stays above half of that from −1.83 to −0.93 eV, which reaches beyond those 1.5 eV. Within 1.5 eV of the Fermi level it is lowest (0.30) at +0.45 eV.", "The remaining notes are on the crystal's structure and ground state.", "The crystal lies 99 meV per atom above another structure of this formula, one from Alexandria in space group Immm."]}, "run_times": {"this_property": ["Our DFT code, r²SCAN single point with density of states (14 atoms, 243 k-points, 1,280-point k-mesh for the density of states): 68 s on 16 vCPUs (Intel Xeon)."]}}